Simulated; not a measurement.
{"material": "amorphous Si₀.₉Hf₀.₁O₂ on monolayer WS₂", "family": "amorphous insulators on monolayer channels", "design": {"channel": "WS2", "host": "Si", "guest": "Hf", "share": 0.1, "nitrogen": 0}, "what": "one cell of amorphous Si₀.₉Hf₀.₁O₂", "formula": "Hf4O76Si34", "method": "Quenched from the melt with the learned potential PET-MAD, which also gave the vibrations, and relaxed with its cell in r²SCAN (our DFT code). The gap with vibrations is from one snapshot, so its difference from the gap at rest is noisy. A gap is at Γ. It passes over one filled level for every 20 anions, and up to as many empty ones that are spread over fewer than ten atoms. The optical permittivity is from r²SCAN in VASP.", "check_against_measurements": {"summary": "This method failed its check, against 20 barriers for holes by photoemission on MoS₂ and WS₂ of one or more layers. A change of insulator was 1.31 eV off (root mean square), where 0.5 was allowed and predicting no change gives 1.28. The values were 1.0 eV off, and the worst, one each of TiO₂ and ZnO, 2.5 eV. Three changes of channel on silica were 0.95 eV off, against 0.57. Six conduction edges by internal photoemission were from 0.4 eV too low to 1.4 eV too high. These figures are from before hydrogen was tethered to the anions in the melt. The channel's gap, which the barrier for electrons subtracts, is unchecked, as are the density, the permittivity and the bonds.", "properties": {}}, "caveats": ["By our own rule, a cell is partly crystallised if its cations' strongest Bragg peak is over half a perfect crystal's. Glassy ones have 0.15 to 0.4 of it, and some lie between.", "The hybrid's gaps of these glasses can miss those of real films by about 2 eV either way. Silica's is 9.9 eV against a measured 8.9 (Afanas'ev and Stesmans, 2000)."], "quench_ps": 13.8, "partly_crystallised": false, "density_g_cm3": 2.73, "optical_permittivity_zz": 2.255, "gap_ev": {"r2scan": 5.894, "hse06": 7.043, "dielectric_dependent_pbe0": 9.823, "dielectric_dependent_pbe0_with_vibrations": 8.856}, "cations": {"Hf": {"anions_around": 5.0, "median_bond_angstrom": 1.981}, "Si": {"anions_around": 3.971, "median_bond_angstrom": 1.62}}, "largest_force_left_ev_angstrom": 0.055, "structure_from_learned_potential": {"lattice_angstrom": [[12.041, 0.0, 0.0], [0.0, 12.041, 0.0], [0.0, 0.0, 12.041]], "sites_fractional": [["Si", 0.9343, 0.3555, 0.5083], ["O", 0.4806, 0.4399, 0.0685], ["O", 0.2533, 0.2541, 0.1491], ["O", 0.2921, 0.3488, 0.3535], ["O", 0.3474, 0.2487, 0.5407], ["O", 0.9184, 0.8636, 0.4956], ["Si", 0.9285, 0.3766, 0.262], ["Hf", 0.3519, 0.5157, 0.9836], ["O", 0.4258, 0.4417, 0.4983], ["Si", 0.6851, 0.0301, 0.4302], ["O", 0.15, 0.5704, 0.695], ["O", 0.9747, 0.1553, 0.8943], ["Si", 0.1016, 0.1094, 0.9108], ["O", 0.3412, 0.845, 0.0969], ["O", 0.1371, 0.0959, 0.0382], ["O", 0.71, 0.4991, 0.788], ["O", 0.5381, 0.5252, 0.6613], ["Si", 0.3652, 0.8067, 0.9725], ["O", 0.8142, 0.3097, 0.5451], ["O", 0.2856, 0.7251, 0.4318], ["Si", 0.5342, 0.4284, 0.5712], ["Si", 0.8568, 0.2014, 0.849], ["O", 0.5016, 0.8982, 0.7465], ["O", 0.826, 0.7077, 0.7758], ["Si", 0.5855, 0.5508, 0.7837], ["Si", 0.0935, 0.688, 0.7259], ["O", 0.0498, 0.3925, 0.2156], ["O", 0.97, 0.077, 0.3843], ["O", 0.1759, 0.79, 0.75], ["O", 0.2617, 0.5084, 0.1085], ["O", 0.3366, 0.9348, 0.5037], ["O", 0.621, 0.1384, 0.4701], ["O", 0.2638, 0.4092, 0.8986], ["O", 0.9961, 0.4432, 0.5914], ["Si", 0.2207, 0.9746, 0.557], ["Si", 0.4186, 0.2311, 0.6515], ["O", 0.6384, 0.457, 0.485], ["O", 0.9133, 0.421, 0.39], ["O", 0.5625, 0.2663, 0.9498], ["Si", 0.1856, 0.6946, 0.3411], ["Si", 0.2372, 0.3123, 0.8123], ["O", 0.5152, 0.4756, 0.8724], ["Si", 0.2931, 0.8881, 0.2137], ["O", 0.7547, 0.151, 0.9242], ["O", 0.5452, 0.0677, 0.8784], ["O", 0.6689, 0.682, 0.4505], ["Si", 0.6223, 0.1452, 0.9566], ["Hf", 0.2106, 0.4103, 0.2248], ["O", 0.1725, 0.0874, 0.4982], ["O", 0.0934, 0.1537, 0.2395], ["Hf", 0.7506, 0.0118, 0.1501], ["Si", 0.8012, 0.736, 0.0964], ["Si", 0.0334, 0.7912, 0.5093], ["Si", 0.666, 0.5596, 0.4103], ["O", 0.1928, 0.5687, 0.3045], ["Si", 0.7807, 0.5637, 0.1866], ["O", 0.6888, 0.8561, 0.8388], ["O", 0.3583, 0.2956, 0.7506], ["Si", 0.0421, 0.1209, 0.4905], ["Si", 0.6142, 0.7931, 0.5141], ["Si", 0.2063, 0.9129, 0.7967], ["O", 0.5459, 0.3007, 0.6252], ["Si", 0.374, 0.8259, 0.4342], ["O", 0.906, 0.0548, 0.1667], ["O", 0.7909, 0.0434, 0.521], ["O", 0.893, 0.2465, 0.2608], ["O", 0.2409, 0.9864, 0.6891], ["O", 0.6973, 0.4254, 0.9898], ["O", 0.6284, 0.0925, 0.0786], ["O", 0.4993, 0.8242, 0.9535], ["O", 0.6407, 0.9052, 0.4498], ["O", 0.8802, 0.7476, 0.9883], ["O", 0.716, 0.6265, 0.0838], ["O", 0.8523, 0.337, 0.8627], ["O", 0.859, 0.6742, 0.2068], ["O", 0.8737, 0.5434, 0.9199], ["Si", 0.7638, 0.8183, 0.7332], ["O", 0.2593, 0.0192, 0.2006], ["O", 0.5651, 0.6812, 0.8036], ["Si", 0.1235, 0.451, 0.6377], ["O", 0.3411, 0.6771, 0.948], ["O", 0.7186, 0.0333, 0.3032], ["O", 0.0142, 0.719, 0.6216], ["O", 0.8485, 0.9142, 0.6952], ["O", 0.0245, 0.254, 0.4956], ["O", 0.1085, 0.9859, 0.8544], ["O", 0.8309, 0.1763, 0.7222], ["O", 0.1307, 0.8793, 0.5319], ["O", 0.6452, 0.0631, 0.6892], ["O", 0.6876, 0.5382, 0.2854], ["O", 0.6792, 0.7878, 0.6307], ["O", 0.1415, 0.3535, 0.7273], ["Si", 0.901, 0.6687, 0.8811], ["Si", 0.5602, 0.8137, 0.8366], ["O", 0.0652, 0.716, 0.4048], ["O", 0.303, 0.8913, 0.8872], ["O", 0.4397, 0.1049, 0.6841], ["O", 0.4834, 0.7745, 0.4997], ["Si", 0.9653, 0.1312, 0.2594], ["O", 0.7447, 0.8522, 0.1216], ["Si", 0.196, 0.1341, 0.1544], ["Si", 0.5326, 0.031, 0.7495], ["Si", 0.7857, 0.4481, 0.89], ["Hf", 0.7149, 0.1883, 0.6041], ["O", 0.1918, 0.1944, 0.8565], ["O", 0.3924, 0.8709, 0.3076], ["O", 0.8443, 0.4482, 0.1818], ["O", 0.9879, 0.0539, 0.596], ["Si", 0.8891, 0.9663, 0.5782], ["O", 0.213, 0.431, 0.5404], ["O", 0.1959, 0.7998, 0.2512], ["Si", 0.566, 0.3968, 0.9783], ["Si", 0.3129, 0.366, 0.4801], ["O", 0.0269, 0.6736, 0.8416]]}, "structure_after_r2scan": {"lattice_angstrom": [[12.249, 0.227, -0.368], [0.227, 11.649, 0.19], [-0.368, 0.19, 12.317]], "sites_fractional": [["Si", 0.9189, 0.3649, 0.5123], ["O", 0.4942, 0.4078, 0.0501], ["O", 0.2365, 0.2583, 0.1535], ["O", 0.2826, 0.3562, 0.3589], ["O", 0.3336, 0.2591, 0.5486], ["O", 0.9166, 0.8653, 0.4967], ["Si", 0.9288, 0.3772, 0.2684], ["Hf", 0.3578, 0.498, 0.9913], ["O", 0.3908, 0.466, 0.5143], ["Si", 0.6755, 0.036, 0.4293], ["O", 0.1498, 0.5608, 0.6994], ["O", 0.987, 0.1545, 0.8703], ["Si", 0.1107, 0.1077, 0.9051], ["O", 0.3603, 0.8317, 0.1064], ["O", 0.1294, 0.1009, 0.035], ["O", 0.7095, 0.5032, 0.786], ["O", 0.5421, 0.5404, 0.651], ["Si", 0.3855, 0.7982, 0.9839], ["O", 0.7955, 0.3343, 0.5387], ["O", 0.2825, 0.7251, 0.4322], ["Si", 0.5122, 0.4468, 0.5641], ["Si", 0.863, 0.1944, 0.8325], ["O", 0.5033, 0.9024, 0.746], ["O", 0.8314, 0.7027, 0.7778], ["Si", 0.5843, 0.5539, 0.7765], ["Si", 0.0949, 0.6819, 0.7317], ["O", 0.0434, 0.4007, 0.2216], ["O", 0.9854, 0.0703, 0.3968], ["O", 0.1807, 0.7778, 0.7632], ["O", 0.2825, 0.5014, 0.118], ["O", 0.3296, 0.9367, 0.5035], ["O", 0.6179, 0.155, 0.4579], ["O", 0.2569, 0.4088, 0.9001], ["O", 0.9814, 0.4505, 0.5969], ["Si", 0.2233, 0.972, 0.568], ["Si", 0.4125, 0.2455, 0.6563], ["O", 0.5939, 0.469, 0.4625], ["O", 0.9126, 0.4255, 0.3902], ["O", 0.5902, 0.2633, 0.9084], ["Si", 0.1819, 0.7037, 0.3397], ["Si", 0.2389, 0.3118, 0.8124], ["O", 0.5177, 0.4745, 0.859], ["Si", 0.3023, 0.8836, 0.2107], ["O", 0.7748, 0.1278, 0.9039], ["O", 0.5667, 0.0548, 0.8759], ["O", 0.6649, 0.6893, 0.4489], ["Si", 0.6491, 0.1385, 0.9392], ["Hf", 0.2032, 0.4168, 0.2255], ["O", 0.1681, 0.0964, 0.5268], ["O", 0.0978, 0.1307, 0.2399], ["Hf", 0.7544, 0.0101, 0.1626], ["Si", 0.8101, 0.7339, 0.0882], ["Si", 0.0358, 0.7949, 0.5109], ["Si", 0.651, 0.5682, 0.4016], ["O", 0.1844, 0.5772, 0.2973], ["Si", 0.7766, 0.5657, 0.1883], ["O", 0.6921, 0.8521, 0.8375], ["O", 0.3568, 0.3087, 0.7539], ["Si", 0.0371, 0.1195, 0.5097], ["Si", 0.6074, 0.7934, 0.5197], ["Si", 0.2171, 0.9023, 0.8039], ["O", 0.5317, 0.3139, 0.6207], ["Si", 0.3696, 0.8254, 0.4385], ["O", 0.9066, 0.0407, 0.1901], ["O", 0.7859, 0.0499, 0.5166], ["O", 0.9052, 0.2416, 0.2706], ["O", 0.255, 0.9703, 0.6968], ["O", 0.7032, 0.4253, 0.9836], ["O", 0.6574, 0.1103, 0.0679], ["O", 0.5129, 0.8241, 0.9578], ["O", 0.6234, 0.9171, 0.4663], ["O", 0.8899, 0.7394, 0.9882], ["O", 0.7187, 0.6303, 0.0779], ["O", 0.8487, 0.33, 0.8573], ["O", 0.8631, 0.6699, 0.2037], ["O", 0.8804, 0.5331, 0.9219], ["Si", 0.7599, 0.8142, 0.734], ["O", 0.2716, 0.0187, 0.186], ["O", 0.5616, 0.6847, 0.8042], ["Si", 0.1112, 0.448, 0.6357], ["O", 0.3667, 0.665, 0.9622], ["O", 0.7044, 0.021, 0.3067], ["O", 0.0202, 0.7199, 0.6223], ["O", 0.8376, 0.9114, 0.6898], ["O", 0.0031, 0.2533, 0.5131], ["O", 0.1221, 0.9804, 0.8547], ["O", 0.8297, 0.1809, 0.7067], ["O", 0.1321, 0.8803, 0.5397], ["O", 0.6375, 0.0767, 0.6803], ["O", 0.6868, 0.554, 0.2841], ["O", 0.6744, 0.7784, 0.6352], ["O", 0.1407, 0.3422, 0.7209], ["Si", 0.9091, 0.6611, 0.8833], ["Si", 0.5642, 0.8168, 0.8408], ["O", 0.0678, 0.7298, 0.4033], ["O", 0.3136, 0.8817, 0.8971], ["O", 0.4356, 0.1149, 0.6932], ["O", 0.4796, 0.7692, 0.5059], ["Si", 0.9754, 0.1202, 0.2718], ["O", 0.7551, 0.8567, 0.1067], ["Si", 0.1904, 0.1319, 0.1513], ["Si", 0.5376, 0.0364, 0.7474], ["Si", 0.7874, 0.4457, 0.888], ["Hf", 0.7065, 0.201, 0.5946], ["O", 0.2059, 0.1878, 0.8603], ["O", 0.3932, 0.8679, 0.3152], ["O", 0.832, 0.4406, 0.1879], ["O", 0.9827, 0.0461, 0.6063], ["Si", 0.8826, 0.9646, 0.5795], ["O", 0.1818, 0.4331, 0.53], ["O", 0.1994, 0.8069, 0.2461], ["Si", 0.5779, 0.3889, 0.9581], ["Si", 0.2916, 0.3783, 0.484], ["O", 0.0303, 0.6637, 0.8418]]}, "run_times": ["r²SCAN and HSE06 on the channel in our DFT code, 2 runs (3 to 12 atoms): 22 to 28 s each on 16 vCPUs (AMD EPYC, Intel Xeon).", "melt, quench and vibrations of the glass with PET-MAD, 6 runs (114 atoms): 2,569 to 2,647 s each on 4 vCPUs (AMD EPYC).", "r²SCAN relaxation of the glass in our DFT code, 6 runs (114 atoms): 123 to 323 s each on 16 vCPUs (AMD EPYC, Intel Xeon).", "levels of the glass in our DFT code, once with HSE06 and twice with dielectric-dependent PBE0, 6 runs (114 atoms): 223 to 369 s each on 16 vCPUs (AMD EPYC, Intel Xeon).", "melt and quench of the film with PET-MAD, 16 runs (135 atoms): 1,842 to 2,416 s each on 4 vCPUs (AMD EPYC).", "relaxation of the sheet on the film with PET-MAD and D3, 16 runs (171 atoms): 439 to 982 s each on 4 vCPUs (AMD EPYC).", "r²SCAN+rVV10 relaxation of the stack in our DFT code, 16 runs (171 atoms): 60 to 138 s each on 16 vCPUs (AMD EPYC, Intel Xeon)."]}